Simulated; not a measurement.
{"series": "N2O* → N2* + O*, on the clean faces of conductors", "what_changes": "the face", "about": "These values are gathered from the members' own records, and the series may have further members that aren't given here. A pair of members is compared in the methods that have both. The methods disagree on it if two put it in opposite orders, each by more than any stated margin, and it's otherwise too close to tell if one is within that margin. Signs are counted likewise. A percentage is null where the mean size is within the margin. Agreement between methods doesn't show that they're right.", "quantities": [{"quantity": "the reaction's energy, in eV", "methods_and_checks": ["Plane-wave PAW DFT. rev-vdW-DF2 made the structures and vibrations, from starts that learned potentials proposed, and r²SCAN+rVV10, optB88-vdW and RPBE are single points on those structures. optB88-vdW is close kin to rev-vdW-DF2, so their agreement shows little, and RPBE has no dispersion, so it binds large fragments too weakly. A star marks what is adsorbed. Each fragment is alone in its cell on a clean face, where a film that grows is crowded and rough. Energies are electronic, with no zero-point energy unless they say so. Against 9 binding energies of H, O and small molecules on Ru, Rh and Ir, derived from measurements, the mean absolute error was 0.33 eV (29% of the mean size) in rev-vdW-DF2, 0.49 (43%) in r²SCAN+rVV10, 0.33 (29%) in optB88-vdW and 0.29 (25%) in RPBE. In rev-vdW-DF2, all of them were too strong. RPBE's error is mostly that of NH₃ and two alkanes, which it binds too weakly or not at all. In rev-vdW-DF2, 7 differences between them of over 0.2 eV (0.61 on average) were 25% off, and 100% had the right sign. So rev-vdW-DF2 missed our pass mark (0.2 eV and 25%, with differences under 50% off and 85% right in sign). Trends between faces are barely tested. No measured case had a halogen, a precursor or a large ligand, or was on Mo or a compound."], "members": [{"member": "Co(0001)", "rev-vdW-DF2": -2.8, "r²SCAN+rVV10": -2.91, "optB88-vdW": -2.91, "RPBE": -3.05}, {"member": "Cu(111)", "rev-vdW-DF2": -1.95, "r²SCAN+rVV10": -2.28, "optB88-vdW": -2.05, "RPBE": -1.7}, {"member": "Ir(111)", "rev-vdW-DF2": -2.32, "r²SCAN+rVV10": -2.5, "optB88-vdW": -2.36, "RPBE": -2.34}, {"member": "Ni(111)", "rev-vdW-DF2": -2.68, "r²SCAN+rVV10": -2.68, "optB88-vdW": -2.78, "RPBE": -2.91}, {"member": "Pt(111)", "rev-vdW-DF2": -1.73, "r²SCAN+rVV10": -2.05, "optB88-vdW": -1.76, "RPBE": -1.34}, {"member": "Rh(111)", "rev-vdW-DF2": -2.52, "r²SCAN+rVV10": -2.7, "optB88-vdW": -2.65, "RPBE": -2.58}, {"member": "Ru(0001)", "rev-vdW-DF2": -2.83, "r²SCAN+rVV10": -2.99, "optB88-vdW": -2.95, "RPBE": -3.04}, {"member": "W(110)", "rev-vdW-DF2": -5.56, "r²SCAN+rVV10": -6.16, "optB88-vdW": -5.51, "RPBE": -4.82}], "agreement": {"margin": 0.05, "all methods but RPBE": {"on_each_member's_sign": {"agree": 8, "disagree": 0}, "on_each_pair's_order": {"agree": 26, "disagree": 0, "too_close_to_tell": 2}}, "all methods": {"on_each_member's_sign": {"agree": 8, "disagree": 0}, "on_each_pair's_order": {"agree": 26, "disagree": 0, "too_close_to_tell": 2}}, "r²SCAN+rVV10 against rev-vdW-DF2": {"on_each_member's_sign": {"agree": 8, "disagree": 0}, "on_each_pair's_order": {"agree": 26, "disagree": 0, "too_close_to_tell": 2}, "mean_difference": -0.235, "mean_absolute_difference_as_percent_of_the_mean_size": 8.4, "mean_absolute_difference_in_changes_between_members_as_percent_of_their_mean_size": 17.6}, "optB88-vdW against rev-vdW-DF2": {"on_each_member's_sign": {"agree": 8, "disagree": 0}, "on_each_pair's_order": {"agree": 27, "disagree": 0, "too_close_to_tell": 1}, "mean_difference": -0.0725, "mean_absolute_difference_as_percent_of_the_mean_size": 3.0, "mean_absolute_difference_in_changes_between_members_as_percent_of_their_mean_size": 5.9}, "RPBE against rev-vdW-DF2": {"on_each_member's_sign": {"agree": 8, "disagree": 0}, "on_each_pair's_order": {"agree": 27, "disagree": 0, "too_close_to_tell": 1}, "mean_difference": 0.0762, "mean_absolute_difference_as_percent_of_the_mean_size": 9.6, "mean_absolute_difference_in_changes_between_members_as_percent_of_their_mean_size": 34.9}}}, {"quantity": "the barrier, as the rise from the reactants to the highest of them, the top and the products, in eV", "methods_and_checks": ["Plane-wave PAW DFT. rev-vdW-DF2 made the structures and vibrations, from starts that learned potentials proposed, and r²SCAN+rVV10, optB88-vdW and RPBE are single points on those structures. optB88-vdW is close kin to rev-vdW-DF2, so their agreement shows little, and RPBE has no dispersion, so it binds large fragments too weakly. A star marks what is adsorbed. Each fragment is alone in its cell on a clean face, where a film that grows is crowded and rough. Energies are electronic, with no zero-point energy unless they say so. Against 15 barriers of small molecules on Ru, Rh, Ir and NiAl, derived from measurements (three are those of functionals that match molecular beams, one of them RPBE), the mean absolute error was 0.41 eV (46% of the mean size) in rev-vdW-DF2, 0.50 (55%) in r²SCAN+rVV10, 0.35 (39%) in optB88-vdW and 0.16 (18%) in RPBE. On average rev-vdW-DF2 put the 7 from the gas 0.56 eV (77%) too low, the 5 splittings on the surface 0.29 eV (31%) too low and the 3 recombinations 0.28 eV (22%) too high. In rev-vdW-DF2, 29 differences between them of over 0.2 eV (0.87 on average) were 58% off, and 86% had the right sign. So rev-vdW-DF2 missed our pass mark (0.2 eV and 25%, with differences under 50% off and 85% right in sign). RPBE met it. Trends between faces are barely tested. No measured case had a halogen, a precursor or a large ligand, or was on Mo or a silicide."]}]}